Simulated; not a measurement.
{"formula": "Bi2Mg4O9", "space_group": "P-3c1", "property": "Seebeck coefficient against doping and temperature", "of": {"carriers": "holes"}, "method": {"name": "Boltzmann equation at a constant relaxation time, on r²SCAN's bands with spin–orbit coupling", "program": "The DFT code and BoltzTraP2 26.3.1", "known_error": "In our only tests with gaps over 1 eV in r²SCAN, on three oxides and TiCoSb, whose gaps reach 2.2 eV, it fell short of all 14 measured coefficients, typically by a third. Our checks add no k-points between the lines that a note describes, so a value can occasionally be off by several times what they show, above all where many bands cross near an edge, as in a supercell."}, "notes": ["Each mass is that of one parabolic band with as many holes and the same conductivity or Seebeck coefficient.", "The values without an axis are for grains of all orientations side by side.", "While one sign of carrier conducts, the coefficient depends on how the relaxation time changes with energy, and not on its length. The second set of values has scattering in proportion to the density of states, which in doped crystals missed measurements by more, nearly always falling short, and sometimes had the wrong sign.", "Doping only moves the Fermi level in the static crystal's bands, which is crude at 10²¹ per cm³. Phonon drag and polarons are left out, and whether the crystal can be so doped or so heated isn't calculated.", "The remaining notes are on the crystal's structure and ground state.", "The gap in r²SCAN is typically 20 to 30% too narrow, by our tests."], "caution": "Some of these results are doubtful; see the notes after them.", "values": {"net_doping_per_cm3": [1e+18, 1e+19, 1e+20, 1e+21], "seebeck_coefficient_microvolt_per_K": {"300 K": [781, 583, 386, 195], "600 K": [848, 649, 451, 254], "900 K": [882, 684, 486, 288]}, "seebeck_coefficient_with_scattering_by_density_of_states_microvolt_per_K": {"300 K": [713, 515, 319, 144], "600 K": [813, 614, 416, 223], "900 K": [827, 658, 460, 263]}, "seebeck_coefficient_by_axis_microvolt_per_K": {"a": {"300 K": [781, 583, 386, 199], "600 K": [858, 660, 462, 265], "900 K": [895, 697, 498, 300]}, "c": {"300 K": [781, 583, 385, 192], "600 K": [839, 640, 442, 244], "900 K": [871, 673, 474, 276]}}, "conductivity_over_relaxation_time_1e18_per_ohm_m_s": {"300 K": [0.0058, 0.058, 0.57, 5.2], "600 K": [0.0039, 0.039, 0.38, 3.7], "900 K": [0.0029, 0.029, 0.29, 2.8]}, "conductivity_over_relaxation_time_by_axis_1e18_per_ohm_m_s": {"a": {"300 K": [0.0038, 0.038, 0.37, 3.3], "600 K": [0.0027, 0.027, 0.26, 2.5], "900 K": [0.0021, 0.021, 0.21, 2.1]}, "c": {"300 K": [0.0098, 0.098, 0.97, 8.8], "600 K": [0.0063, 0.063, 0.62, 5.9], "900 K": [0.0046, 0.046, 0.45, 4.3]}}, "fermi_level_below_the_valence_band_top_eV": {"300 K": [-0.17, -0.11, -0.05, 0.01], "600 K": [-0.41, -0.29, -0.17, -0.05], "900 K": [-0.66, -0.48, -0.3, -0.12]}, "conductivity_mass_in_electron_masses": {"300 K": [4.8, 4.9, 4.9, 5.4], "600 K": [7.3, 7.3, 7.3, 7.7], "900 K": [9.6, 9.6, 9.6, 9.9]}, "seebeck_mass_in_electron_masses": {"300 K": [9.3, 9.3, 9.3, 9.2], "600 K": [7.8, 7.8, 7.8, 7.5], "900 K": [6.8, 6.8, 6.8, 6.6]}, "highest_power_factor_over_relaxation_time_1e10_W_per_m_K2_s": {"300 K": 20, "600 K": 24, "900 K": 23}, "doping_at_that_power_factor_per_cm3": {"300 K": 1e+21, "600 K": 1e+21, "900 K": 1e+21}, "seebeck_coefficient_at_that_power_factor_microvolt_per_K": {"300 K": 195, "600 K": 254, "900 K": 288}, "gap_of_these_bands_eV": 1.89}, "structure": {"cell": {"a": 5.287, "c": 14.23}, "sites": [["Bi", "4c", 0, 0, 0.1406], ["Mg", "4d", "1/3", "2/3", 0.0166], ["Mg", "4d", "1/3", "2/3", 0.3124], ["O", "6f", 0.2966, 0, 0.25], ["O", "12g", 0.0298, 0.3704, 0.9163]], "relaxed_in": "r²SCAN", "starting_structure": "a calculated one from the Alexandria database"}, "ground_state": {"method": "r²SCAN", "program": "dft", "energy_above_hull_meV_per_atom": 0, "magnetic_order": "none"}, "notes_on_the_results": {"notes": ["The bands have a gap of 1.89 eV, against a gap of 1.85 eV without spin–orbit coupling.", "The sums count the calculated bands' states within 1.2 eV of the band edges, with BoltzTraP2's limit on the Fermi function's argument (fd._FD_XMAX) set to 60. For the second set, our script finds the mean squared velocity at each energy in bins of 0.005 meV, on up to eight randomly shifted k-meshes.", "BoltzTraP2 interpolated the bands from 654 k-points that symmetry leaves distinct, and misses further points near the edges by about 1 meV. The crystal's lattice planes lie up to 14.2 Å apart, so each k-point near a band edge was put on a line of 16 across the zone, at right angles to those planes. As a check, the sums were repeated with lines of half as many, and with a Fourier series that is smoother from one line to the next, each time with other random shifts. That changes the given tables of Seebeck coefficients and conductivities by 5% or less, with a coefficient's size taken as at least 86 μV/K and at most 500.", "At 900 K and light doping, the undoped crystal's own electrons and holes shrink the second set's values. Those values then hang on the gap.", "The highest power factor is sought among the dopings of 10¹⁷ to 10²¹ per cm³ that give the coefficient the carriers' own sign, and leave the Fermi level within 0.5 eV of the gap. At 300, 600 and 900 K it is still rising at one of those limits."]}, "run_times": {"this_property": ["r²SCAN+SOC single point with band energies, 3 runs (30 atoms, 36 k-points): from 20 s (bands at 18 k-points) to 55 s (bands at 70 k-points) on 16 vCPUs (AMD EPYC), summing to 99 s.", "r²SCAN+SOC single point with band energies, 4 runs (30 atoms, 36 k-points): from 3.4 min (bands at 147 k-points) to 7.7 min (bands at 148 k-points) on 16 vCPUs (Intel Xeon), summing to 19 min.", "BoltzTraP2, band interpolation and Boltzmann transport, 3 runs (30 atoms, 27 bands): from 13 s (334 irreducible k-points) to 26 s (654 irreducible k-points) on 4 vCPUs (AMD EPYC), summing to 61 s.", "Together these used 5.7 vCPU-hours."]}}